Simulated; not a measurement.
{"formula": "ScTa2Ru3", "space_group": "P4/mmm", "property": "magnetic ground state among collinear orders", "method": {"name": "r²SCAN", "program": "dft", "known_error": "On metals with no moment on V to Ni or in an f shell in our tests, it told rightly whether a magnet has a net moment or is an antiferromagnet in 4 of 7, gave moments to 7 of 18 that have no magnetic order, and made weak magnets' moments several times too large. Its competing phases and elements may have used any of our builds. Put on one zero, their energies agreed within 0.13 meV per atom in nine of ten, but about one magnetic run in fifty ended in another state."}, "notes": ["The moments are spins alone, and a site's is that within a sphere whose radius is about 0.4 of its atom's shortest bond.", "A label such as Ru1 counts that element's sites, in the structure's order.", "The values with spin–orbit coupling rest on a further run, with no atom moved and the spins started along c. All the others leave it out.", "The polarisation is averaged over about 0.1 eV.", "The magnetic orders were compared without spin–orbit coupling, which is strong on Ru, and can change which is lowest."], "caution": "Some of these results are doubtful; see the notes after them.", "structure": {"cell": {"a": 3.165, "c": 9.531}, "sites": [["Sc", "1a", 0, 0, 0], ["Ta", "2g", 0, 0, 0.3335], ["Ru", "1d", 0.5, 0.5, 0.5], ["Ru", "2h", 0.5, 0.5, 0.1762]], "relaxed_in": "r²SCAN", "starting_structure": "a calculated one from the Alexandria database"}, "values": {"magnetic_order": "ferromagnetic", "kind_of_order_is_decided_in_this_method": false, "net_moment_μB_per_formula_unit": 0.28, "magnetisation_T": 0.034, "site_moments_μB": {"Ru1": 0.31}, "spin_polarisation_at_fermi_level_percent": 34, "with_spin_orbit": {"sizes_of_spin_moments_μB": {"Ru": {"from": 0.02, "to": 0.28}}, "net_spin_moment_μB_per_formula_unit": 0.26}, "without_it_on_the_same_k_points": {"sizes_of_spin_moments_μB": {"Ru": {"from": 0.02, "to": 0.28}}, "net_spin_moment_μB_per_formula_unit": 0.26}, "list_of_orders": [{"order": "parallel spins", "energy_meV_per_magnetic_atom": 0}, {"order": "spins opposed in all of the Ru1–Ru1 pairs at 9.53 Å", "energy_meV_per_magnetic_atom": 0.4}, {"order": "no moments", "energy_meV_per_magnetic_atom": 8.8}]}, "ground_state": {"method": "r²SCAN", "program": "dft", "energy_above_hull_meV_per_atom": 26}, "notes_on_the_results": {"notes": ["By their coarse meshes of k-points, the list's energies can be several meV off.", "The magnetic order is undecided, since the lowest states are too close to rank with confidence. The values are for one of them. DFT often gives a metal weak moments that the real one lacks, so this one's may not be real.", "This is the lowest state found from seven collinear starts. The list's distances and energies, per magnetic atom, are from rougher runs with fewer k-points, on the structure relaxed from parallel spins. With the full k-points, and relaxed only where that promised a gain, the best other state lies 0.7 meV per magnetic atom higher. The atoms that count as magnetic here are 1/3 of the Ru."]}}